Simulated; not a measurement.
{"formula": "NaCdSb", "space_group": "Pnma", "property": "infrared spectrum", "method": {"name": "r²SCAN+rVV10, from the harmonic vibrations at Γ and the Born charges, with the response to a field in r²SCAN", "program": "dft", "known_error": "In our tests of r²SCAN on 200 measured infrared and Raman lines of 41 crystals, half of the frequencies were within 1.6% and nine in ten within 7%, soft ones worst, but no intensity was compared with a measurement."}, "notes": ["By symmetry, the optical modes are 6Ag + 3B1g + 6B2g + 3B3g, seen in Raman spectra alone; 5B1u + 2B2u + 5B3u, seen in infrared spectra alone; and 3Au, seen in neither.", "Only a few kinds of bond are examined in naming a mode's motion, so it may also stretch others.", "The lines are at their harmonic, transverse frequencies. Stability away from Γ wasn't calculated. Intensities are areas, averaged over directions and for a mole of the formula as it's written. A relative one has the largest as 100, and is null where symmetry forbids the line. Brackets give the direction of the field that is absorbed. Only the main shares of the kinetic energy are given.", "The remaining notes are on the crystal's structure and ground state.", "A real form can lie above another if it is made at high pressure or temperature. DFT can also misrank two forms, as r²SCAN puts rutile above anatase, and hcp Co above bcc.", "The ground state's two gaps alone don't show whether spin–orbit coupling has inverted the bands.", "With spin–orbit coupling a gap in r²SCAN+rVV10 is usually too narrow, unless the bands are inverted, so it needn't be nearer the real one than the gap without."], "caution": "Some of these results are doubtful; see the notes after them.", "values": {"infrared_active_lines": 12, "strongest_line_cm-1": 126, "its_intensity_km_per_mol": 165, "total_intensity_km_per_mol": 621, "highest_polar_longitudinal_frequency_cm-1": 170, "lines": [{"frequency_cm-1": 40, "symmetry": "Au", "relative_intensity": null, "raman_active": false, "kinetic_energy": "Cd 57%, Sb 43%"}, {"frequency_cm-1": 41, "symmetry": "Ag", "relative_intensity": null, "raman_active": true, "kinetic_energy": "Cd 51%, Sb 46%"}, {"frequency_cm-1": 41, "symmetry": "B3g", "relative_intensity": null, "raman_active": true, "kinetic_energy": "Sb 56%, Cd 42%"}, {"frequency_cm-1": 48, "symmetry": "B2g", "relative_intensity": null, "raman_active": true, "kinetic_energy": "Cd 63%, Sb 35%"}, {"frequency_cm-1": 48, "symmetry": "B1g", "relative_intensity": null, "raman_active": true, "kinetic_energy": "Cd 55%, Sb 45%"}, {"frequency_cm-1": 57, "symmetry": "B1u (∥ c)", "relative_intensity": 0, "raman_active": false, "kinetic_energy": "Cd 60%, Sb 32%"}, {"frequency_cm-1": 58, "symmetry": "Ag", "relative_intensity": null, "raman_active": true, "kinetic_energy": "Cd 51%, Sb 48%"}, {"frequency_cm-1": 74, "symmetry": "B3u (∥ a)", "relative_intensity": 19, "raman_active": false, "kinetic_energy": "Cd 50%, Sb 42%", "motion": "stretches Cd–Sb"}, {"frequency_cm-1": 90, "symmetry": "Ag", "relative_intensity": null, "raman_active": true, "kinetic_energy": "Cd 50%, Sb 35%", "motion": "stretches Cd–Sb"}, {"frequency_cm-1": 98, "symmetry": "B2g", "relative_intensity": null, "raman_active": true, "kinetic_energy": "Cd 74%, Na 21%"}, {"frequency_cm-1": 98, "symmetry": "B1u (∥ c)", "relative_intensity": 2, "raman_active": false, "kinetic_energy": "Sb 47%, Cd 29%, Na 24%", "motion": "stretches Cd–Sb"}, {"frequency_cm-1": 101, "symmetry": "B3u (∥ a)", "relative_intensity": 0, "raman_active": false, "kinetic_energy": "Na 54%, Cd 45%"}, {"frequency_cm-1": 108, "symmetry": "B1g", "relative_intensity": null, "raman_active": true, "kinetic_energy": "Na 72%"}, {"frequency_cm-1": 108, "symmetry": "Au", "relative_intensity": null, "raman_active": false, "kinetic_energy": "Na 95%"}, {"frequency_cm-1": 111, "symmetry": "B2g", "relative_intensity": null, "raman_active": true, "kinetic_energy": "Sb 50%, Cd 33%, Na 17%", "motion": "stretches Cd–Sb"}, {"frequency_cm-1": 114, "symmetry": "Ag", "relative_intensity": null, "raman_active": true, "kinetic_energy": "Na 91%"}, {"frequency_cm-1": 117, "symmetry": "B2u (∥ b)", "relative_intensity": 42, "raman_active": false, "kinetic_energy": "Na 91%"}, {"frequency_cm-1": 118, "symmetry": "B3u (∥ a)", "relative_intensity": 23, "raman_active": false, "kinetic_energy": "Na 47%, Cd 39%"}, {"frequency_cm-1": 122, "symmetry": "B3g", "relative_intensity": null, "raman_active": true, "kinetic_energy": "Na 98%"}, {"frequency_cm-1": 126, "symmetry": "B1u (∥ c)", "relative_intensity": 100, "raman_active": false, "kinetic_energy": "Na 55%, Sb 32%"}, {"frequency_cm-1": 128, "symmetry": "B3u (∥ a)", "relative_intensity": 66, "raman_active": false, "kinetic_energy": "Sb 56%, Na 32%", "motion": "stretches Cd–Sb"}, {"frequency_cm-1": 131, "symmetry": "B2g", "relative_intensity": null, "raman_active": true, "kinetic_energy": "Sb 78%, Na 18%", "motion": "stretches Cd–Sb"}, {"frequency_cm-1": 134, "symmetry": "Au", "relative_intensity": null, "raman_active": false, "kinetic_energy": "Sb 53%, Cd 41%", "motion": "stretches Cd–Sb"}, {"frequency_cm-1": 135, "symmetry": "B2u (∥ b)", "relative_intensity": 85, "raman_active": false, "kinetic_energy": "Cd 50%, Sb 50%", "motion": "stretches Cd–Sb"}, {"frequency_cm-1": 137, "symmetry": "B3g", "relative_intensity": null, "raman_active": true, "kinetic_energy": "Cd 57%, Sb 43%", "motion": "stretches Cd–Sb"}, {"frequency_cm-1": 144, "symmetry": "Ag", "relative_intensity": null, "raman_active": true, "kinetic_energy": "Na 56%, Sb 23%, Cd 21%", "motion": "stretches Cd–Sb"}, {"frequency_cm-1": 147, "symmetry": "B1u (∥ c)", "relative_intensity": 28, "raman_active": false, "kinetic_energy": "Cd 45%, Sb 39%, Na 16%", "motion": "stretches Cd–Sb"}, {"frequency_cm-1": 149, "symmetry": "B1g", "relative_intensity": null, "raman_active": true, "kinetic_energy": "Sb 42%, Cd 31%, Na 27%", "motion": "stretches Cd–Sb"}, {"frequency_cm-1": 151, "symmetry": "B2g", "relative_intensity": null, "raman_active": true, "kinetic_energy": "Na 93%"}, {"frequency_cm-1": 153, "symmetry": "B2g", "relative_intensity": null, "raman_active": true, "kinetic_energy": "Na 49%, Sb 30%, Cd 21%"}, {"frequency_cm-1": 153, "symmetry": "B3u (∥ a)", "relative_intensity": 6, "raman_active": false, "kinetic_energy": "Na 50%, Sb 38%"}, {"frequency_cm-1": 157, "symmetry": "Ag", "relative_intensity": null, "raman_active": true, "kinetic_energy": "Sb 43%, Na 34%, Cd 23%", "motion": "stretches Cd–Sb"}, {"frequency_cm-1": 165, "symmetry": "B1u (∥ c)", "relative_intensity": 4, "raman_active": false, "kinetic_energy": "Na 88%"}]}, "structure": {"cell": {"a": 7.922, "b": 4.71, "c": 8.49}, "sites": [["Na", "4c", 0.0148, 0.25, 0.1806], ["Cd", "4c", 0.1495, 0.25, 0.5761], ["Sb", "4c", 0.2747, 0.25, 0.8943]], "relaxed_in": "r²SCAN+rVV10", "starting_structure": "a calculated one from the Materials Project"}, "ground_state": {"method": "r²SCAN+rVV10", "program": "dft", "energy_above_hull_meV_per_atom": 10, "magnetic_order": "none"}, "notes_on_the_results": {"notes": ["The second strongest line, at 135 cm⁻¹, is 85% as strong as the strongest, so a small error could make them change places.", "The Born charges, as means over directions and each element's atoms, are 1.29 for Na, 2.13 for Cd and −3.41 for Sb. A line's dipole needn't follow from the mean Born charges, since their principal values run from 1.51 to 2.72 for Cd.", "Spin–orbit coupling may invert the bands, and these values, which leave it out, could then be far off.", "The remaining notes are on the crystal's structure and ground state.", "The crystal lies 10 meV per atom above another structure of this formula, one from our own calculations in space group P6_3mc.", "In r²SCAN+rVV10, a gap as narrow as this crystal's is often half the real one, or less."]}, "run_times": {"this_property": ["r²SCAN+rVV10 finite-difference Γ-point phonons with their ground state (12 atoms, 128 k-points): 2.2 min on 16 vCPUs (Intel Xeon).", "r²SCAN DFPT permittivity and Born charges with their ground state (12 atoms, 128 k-points, 686-point k-mesh for the density and further k-points of its own for the field's response): 7.8 min on 16 vCPUs (Intel Xeon).", "Together these used 2.6 vCPU-hours."]}}